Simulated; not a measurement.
{"formula": "Mg3Ag2Zn4", "space_group": "C2/m", "property": "plasma frequency and Fermi velocity", "method": {"name": "r²SCAN", "program": "The DFT code and BoltzTraP2 26.3.1", "known_error": "In our tests on 28 metals, its plasma frequencies missed the measured ones by 13% in the median and were mostly too high, most of all in the magnets Fe and FeSn, at 1.7 and 2.6 times the measured."}, "notes": ["BoltzTraP2 interpolated the bands from 2961 irreducible k-points. The sums over the Fermi surface are at 300 K, without spin–orbit coupling. The plasma frequency is Drude's, unscreened. All electrons are taken to have one mean free path λ, which isn't calculated. Correlations that make electrons heavier are left out."], "structure": {"cell": {"a": 13.066, "b": 4.503, "c": 5.362, "beta": 101.69}, "sites": [["Mg", "2a", 0, 0, 0], ["Mg", "4i", 0.1628, 0, 0.5522], ["Ag", "4i", 0.3779, 0, 0.7898], ["Zn", "4i", 0.2309, 0, 0.0998], ["Zn", "4i", 0.4317, 0, 0.3003]], "relaxed_in": "r²SCAN", "starting_structure": "a calculated one from the Alexandria database"}, "values": {"plasma_frequency_eV": 6.09, "rms_fermi_velocity_1e5_m_per_s": 10.4, "resistivity_times_mean_free_path_1e-16_ohm_m2": 14.8, "lowest_plasma_frequency_eV": 4.42, "highest_plasma_frequency_eV": 6.99, "resistivity_times_mean_free_path_along_best_axis_1e-16_ohm_m2": 11.7, "resistivity_times_mean_free_path_along_worst_axis_1e-16_ohm_m2": 24.1}, "ground_state": {"method": "r²SCAN", "program": "dft", "energy_above_hull_meV_per_atom": 89, "magnetic_order": "none"}, "notes_on_the_results": {"notes": ["The plasma frequency is 6.99 eV along b, 6.55 at 20° from [101] and 4.42 at 26° from [10−1], with a root mean square of 6.09. On their own k-mesh, these sums have 0.22 states per eV and atom at the Fermi level.", "The resistivity times λ is 11.7 × 10⁻¹⁶ Ω m² along b, 13.2 at 23° from [101] and 24.1 at 22° from [10−1], with a harmonic mean of 14.8."]}, "run_times": {"this_property": ["r²SCAN single point with band energies, 8 runs (9 atoms, 288 k-points): from 11 s (bands at 138 k-points) to 31 s (bands at 1,480 k-points) on 16 vCPUs (AMD EPYC), summing to 2.5 min.", "BoltzTraP2, band interpolation and Boltzmann transport, 4 runs (9 atoms, 5 bands): from 10 s (138 irreducible k-points) to 52 s (2,961 irreducible k-points) on 4 vCPUs (AMD EPYC), summing to 86 s.", "Together these used 45 vCPU-minutes."]}}